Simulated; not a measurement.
{"material": "amorphous Y₀.₈Ba₀.₂O₁.₄ on 4H-SiC", "family": "amorphous insulators on GaN and silicon carbide", "design": {"channel": "4H-SiC", "host": "Y", "guest": "Ba", "share": 0.2, "nitrogen": 0}, "what": "one cell of amorphous Y₀.₈Ba₀.₂O₁.₄", "formula": "Ba8Y32O56", "method": "Quenched from the melt with the learned potential PET-MAD, which also gave the vibrations, and relaxed with its cell in r²SCAN (our DFT code). The gap with vibrations is from one snapshot, so its difference from the gap at rest is noisy. A gap is at Γ. It passes over one filled level for every 20 anions, and up to as many empty ones that are spread over fewer than ten atoms. The optical permittivity is from r²SCAN in VASP.", "check_against_measurements": {"summary": "Barriers for holes were compared with 18 photoemission values from three groups, mostly of simple oxides on GaN. A change of insulator within one group's values was 0.63 eV off, against 1.03 eV for predicting no change, but among the metal oxides alone it was hardly better than predicting no change. Barriers for electrons failed the same check (1.6 eV off, no better than no change), and oxynitrides, the interface's own dipole and the other properties are unchecked.", "properties": {"barrier for holes": {"bar": "missed, with an error in a change of 0.63 eV, where 0.5 was allowed and predicting no change gives 1.03", "least_change_taken_as_resolved": "0.65 eV"}}, "failed": {"barrier for electrons": "an error in a change of 1.63 eV, against a bar of 0.50 and 1.60 for predicting no change"}}, "known_limit": "Against 12 measured cases on GaN and SiC, ten of this method's conduction edges were within about 0.8 eV, as often high as low. MgO's was about 3 eV too low, and that of an oxide of Al and Ti 1.5 eV too high. So a change in the barrier for electrons between insulators was no better than predicting none.", "caveats": ["By our own rule, a cell is partly crystallised if its cations' strongest Bragg peak is over half a perfect crystal's. Glassy ones have 0.15 to 0.4 of it, and some lie between.", "The hybrid's gaps of these glasses can miss those of real films by about 2 eV either way. Silica's is 9.9 eV against a measured 8.9 (Afanas'ev and Stesmans, 2000), and MgO's barriers on GaN are 2.3 eV for holes and 0.1 for electrons, against a measured 1.2 and 2.8 (Supardan and colleagues, 2019)."], "quench_ps": 13.8, "partly_crystallised": false, "density_g_cm3": 5.023, "optical_permittivity_zz": 3.668, "gap_ev": {"r2scan": 3.679, "hse06": 4.608, "dielectric_dependent_pbe0": 5.532, "dielectric_dependent_pbe0_with_vibrations": 5.405}, "cations": {"Ba": {"anions_around": 5.625, "median_bond_angstrom": 2.734}, "Y": {"anions_around": 5.906, "median_bond_angstrom": 2.275}}, "largest_force_left_ev_angstrom": 0.048, "structure_from_learned_potential": {"lattice_angstrom": [[11.688, 0.0, 0.0], [0.0, 11.688, 0.0], [0.0, 0.0, 11.688]], "sites_fractional": [["O", 0.5892, 0.7909, 0.5934], ["Y", 0.2252, 0.0421, 0.6358], ["O", 0.6654, 0.0483, 0.2445], ["Y", 0.0698, 0.7837, 0.1321], ["Y", 0.2092, 0.7602, 0.64], ["O", 0.2323, 0.5034, 0.325], ["O", 0.0278, 0.6398, 0.2607], ["Y", 0.4969, 0.2183, 0.4575], ["O", 0.13, 0.4275, 0.867], ["O", 0.5767, 0.9991, 0.7325], ["O", 0.2497, 0.7286, 0.2171], ["O", 0.1269, 0.1511, 0.9471], ["O", 0.3074, 0.0857, 0.7966], ["Y", 0.5256, 0.3799, 0.7439], ["Ba", 0.4965, 0.7722, 0.992], ["Y", 0.2364, 0.5484, 0.1354], ["O", 0.8686, 0.1542, 0.9596], ["Y", 0.4857, 0.6574, 0.6748], ["Y", 0.6651, 0.8689, 0.3236], ["Y", 0.2662, 0.4664, 0.5406], ["O", 0.1056, 0.6328, 0.7425], ["O", 0.8386, 0.0078, 0.7234], ["Y", 0.7588, 0.3053, 0.9396], ["Y", 0.7526, 0.5621, 0.7901], ["Y", 0.5286, 0.1311, 0.1597], ["O", 0.4602, 0.0291, 0.0176], ["O", 0.6579, 0.2817, 0.3623], ["O", 0.4028, 0.2975, 0.8726], ["O", 0.0704, 0.8047, 0.481], ["O", 0.6284, 0.4526, 0.8873], ["O", 0.3686, 0.4926, 0.7091], ["O", 0.8699, 0.7694, 0.6941], ["Y", 0.7396, 0.3975, 0.5214], ["Ba", 0.2361, 0.9747, 0.978], ["O", 0.692, 0.6899, 0.3512], ["Y", 0.4804, 0.1169, 0.855], ["O", 0.4896, 0.8715, 0.3742], ["O", 0.8348, 0.9379, 0.4447], ["Y", 0.7672, 0.125, 0.3852], ["Y", 0.0202, 0.4722, 0.6945], ["O", 0.1053, 0.2879, 0.3648], ["O", 0.0874, 0.4298, 0.1394], ["O", 0.9068, 0.8409, 0.2088], ["O", 0.6214, 0.7131, 0.8189], ["Y", 0.7127, 0.3874, 0.2193], ["Y", 0.0242, 0.4578, 0.3209], ["O", 0.8478, 0.3967, 0.088], ["O", 0.0776, 0.0467, 0.4926], ["Y", 0.2584, 0.5743, 0.8526], ["Y", 0.958, 0.922, 0.5965], ["Y", 0.705, 0.1353, 0.6663], ["O", 0.1315, 0.9518, 0.1975], ["O", 0.6373, 0.2195, 0.8182], ["Y", 0.21, 0.2612, 0.8201], ["O", 0.0082, 0.8992, 0.9625], ["Ba", 0.801, 0.9788, 0.0812], ["Y", 0.9844, 0.0643, 0.8484], ["O", 0.0761, 0.1498, 0.7088], ["Ba", 0.8697, 0.67, 0.473], ["O", 0.8352, 0.4529, 0.3592], ["Y", 0.9882, 0.4894, 0.9845], ["Ba", 0.2983, 0.9655, 0.3408], ["O", 0.6466, 0.8191, 0.1375], ["O", 0.3097, 0.8928, 0.5689], ["Y", 0.7008, 0.8504, 0.7242], ["Ba", 0.782, 0.6546, 0.1505], ["Y", 0.9965, 0.7547, 0.8428], ["Ba", 0.4865, 0.6338, 0.3377], ["Y", 0.4895, 0.9453, 0.5551], ["Y", 0.1712, 0.6755, 0.3816], ["O", 0.1196, 0.6491, 0.9949], ["O", 0.6022, 0.2883, 0.5999], ["O", 0.3406, 0.7298, 0.7788], ["O", 0.616, 0.5214, 0.6475], ["Y", 0.2839, 0.319, 0.2962], ["O", 0.8504, 0.5063, 0.6255], ["O", 0.5901, 0.5138, 0.1682], ["Y", 0.9928, 0.9577, 0.3293], ["O", 0.8762, 0.6398, 0.9276], ["O", 0.0789, 0.5349, 0.4993], ["O", 0.3875, 0.3682, 0.4439], ["O", 0.1501, 0.3459, 0.6347], ["Ba", 0.0236, 0.2174, 0.1256], ["O", 0.6257, 0.069, 0.5022], ["O", 0.3436, 0.3858, 0.1389], ["O", 0.3186, 0.6493, 0.5206], ["O", 0.373, 0.1074, 0.5391], ["Y", 0.036, 0.2236, 0.5314], ["O", 0.8826, 0.4166, 0.8386], ["O", 0.3751, 0.578, 0.9996], ["Y", 0.4884, 0.4249, 0.0317], ["O", 0.6161, 0.2771, 0.0838], ["O", 0.4006, 0.1643, 0.2874], ["O", 0.8433, 0.231, 0.5421], ["O", 0.9066, 0.1052, 0.2655], ["O", 0.0983, 0.8982, 0.7264]]}, "structure_after_r2scan": {"lattice_angstrom": [[11.371, -0.021, -0.112], [-0.021, 12.107, -0.082], [-0.112, -0.082, 11.622]], "sites_fractional": [["O", 0.5922, 0.7921, 0.5999], ["Y", 0.2274, 0.0363, 0.6418], ["O", 0.6645, 0.0427, 0.2385], ["Y", 0.0716, 0.7795, 0.1333], ["Y", 0.2102, 0.7624, 0.6428], ["O", 0.2355, 0.504, 0.33], ["O", 0.0227, 0.6364, 0.2576], ["Y", 0.4906, 0.2127, 0.4585], ["O", 0.1307, 0.4295, 0.8677], ["O", 0.5818, 0.0018, 0.7366], ["O", 0.2538, 0.721, 0.2221], ["O", 0.1271, 0.1556, 0.9522], ["O", 0.3082, 0.0904, 0.8024], ["Y", 0.5214, 0.3799, 0.7376], ["Ba", 0.4871, 0.764, 0.9883], ["Y", 0.2401, 0.5474, 0.1388], ["O", 0.8652, 0.1528, 0.9537], ["Y", 0.4848, 0.6563, 0.6716], ["Y", 0.6714, 0.8694, 0.3145], ["Y", 0.263, 0.4684, 0.5389], ["O", 0.1038, 0.6331, 0.7404], ["O", 0.8413, 0.0069, 0.7207], ["Y", 0.7598, 0.3062, 0.9367], ["Y", 0.7489, 0.56, 0.7919], ["Y", 0.5326, 0.1472, 0.1685], ["O", 0.466, 0.0474, 0.0233], ["O", 0.6442, 0.2646, 0.3402], ["O", 0.402, 0.3004, 0.8685], ["O", 0.071, 0.8008, 0.4841], ["O", 0.6269, 0.4509, 0.8834], ["O", 0.3661, 0.4957, 0.7095], ["O", 0.8708, 0.7753, 0.6935], ["Y", 0.7389, 0.3952, 0.5238], ["Ba", 0.2416, 0.9888, 0.9927], ["O", 0.6954, 0.6967, 0.3488], ["Y", 0.4852, 0.124, 0.8584], ["O", 0.4949, 0.871, 0.3758], ["O", 0.8335, 0.9426, 0.4378], ["Y", 0.7658, 0.1232, 0.3803], ["Y", 0.0203, 0.4712, 0.6975], ["O", 0.0991, 0.2943, 0.3647], ["O", 0.0914, 0.4302, 0.1412], ["O", 0.905, 0.842, 0.2056], ["O", 0.622, 0.7094, 0.8201], ["Y", 0.7106, 0.3863, 0.2178], ["Y", 0.0206, 0.4595, 0.3208], ["O", 0.8506, 0.395, 0.09], ["O", 0.0798, 0.0438, 0.4922], ["Y", 0.2584, 0.5736, 0.8519], ["Y", 0.9562, 0.9203, 0.5929], ["Y", 0.7092, 0.1354, 0.6654], ["O", 0.1376, 0.941, 0.1977], ["O", 0.6386, 0.2255, 0.8106], ["Y", 0.2074, 0.2614, 0.8218], ["O", 0.008, 0.8971, 0.9611], ["Ba", 0.7958, 0.9735, 0.0715], ["Y", 0.9873, 0.0608, 0.8484], ["O", 0.0786, 0.1491, 0.7095], ["Ba", 0.8669, 0.6668, 0.4818], ["O", 0.8272, 0.4504, 0.3629], ["Y", 0.9888, 0.492, 0.9866], ["Ba", 0.3017, 0.9681, 0.346], ["O", 0.6454, 0.8147, 0.1303], ["O", 0.3162, 0.8898, 0.5773], ["Y", 0.7006, 0.851, 0.7357], ["Ba", 0.7806, 0.6533, 0.1505], ["Y", 0.998, 0.7536, 0.8432], ["Ba", 0.4864, 0.6444, 0.336], ["Y", 0.4972, 0.9443, 0.5566], ["Y", 0.1694, 0.6731, 0.3839], ["O", 0.1219, 0.6468, 0.9972], ["O", 0.6027, 0.288, 0.5953], ["O", 0.3428, 0.7252, 0.784], ["O", 0.6114, 0.5193, 0.6424], ["Y", 0.2802, 0.3224, 0.2943], ["O", 0.8475, 0.5048, 0.6279], ["O", 0.5929, 0.5132, 0.1681], ["Y", 0.9933, 0.959, 0.3249], ["O", 0.8772, 0.639, 0.9248], ["O", 0.0758, 0.5369, 0.4962], ["O", 0.38, 0.3587, 0.4522], ["O", 0.1454, 0.3476, 0.6337], ["Ba", 0.0157, 0.2247, 0.1243], ["O", 0.6262, 0.0733, 0.5027], ["O", 0.3484, 0.3887, 0.1419], ["O", 0.321, 0.6493, 0.525], ["O", 0.3729, 0.0992, 0.5399], ["Y", 0.0404, 0.2196, 0.5298], ["O", 0.8818, 0.4185, 0.8403], ["O", 0.3774, 0.5751, 0.0015], ["Y", 0.4884, 0.425, 0.0274], ["O", 0.6169, 0.282, 0.0762], ["O", 0.389, 0.166, 0.2874], ["O", 0.845, 0.2323, 0.5383], ["O", 0.9108, 0.103, 0.2625], ["O", 0.1015, 0.8995, 0.727]]}, "run_times": ["r²SCAN and HSE06 on the channel's crystal in our DFT code (8 atoms): 8 s on 16 vCPUs (Intel Xeon).", "melt, quench and vibrations of the glass with PET-MAD, 6 runs (96 atoms): 862 to 2,388 s each on 4 vCPUs (AMD EPYC, Intel Xeon).", "r²SCAN relaxation of the glass in our DFT code, 6 runs (96 atoms): 106 to 555 s each on 16 vCPUs (AMD EPYC).", "levels of the glass in our DFT code, once with HSE06 and twice with dielectric-dependent PBE0, 6 runs (96 atoms): 224 to 591 s each on 16 vCPUs (AMD EPYC, Intel Xeon).", "melt and quench of the insulator on the channel with PET-MAD, 10 runs (264 atoms): 1,088 to 1,526 s each on 16 vCPUs (AMD EPYC).", "r²SCAN relaxation of the stack in our DFT code, 10 runs (360 atoms): 219 to 447 s each on 16 vCPUs (AMD EPYC)."]}